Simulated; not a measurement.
{"formula": "K6BaI8", "space_group": "Fm-3m", "property": "spin–orbit splittings at the band edges", "method": {"name": "r²SCAN with spin–orbit coupling", "program": "dft", "known_error": "In our tests on 11 semiconductors with no atom heavier than tellurium, r²SCAN's split-off energies were typically 5% under the measured ones (in Carrier and Wei, arXiv:cond-mat/0403409), while its gaps are usually too narrow, and its spin splittings have had only one test against measurement (Sakano et al., arXiv:1205.3005)."}, "notes": ["The bands, and so the gap, were made self-consistent with spin–orbit coupling, with no atom moved.", "The crystal has an inversion, which with time reversal keeps every level twofold, so no band's spins are split.", "The remaining notes are on the crystal's structure and ground state.", "The gap of a halide in r²SCAN+rVV10 is typically 25 to 35% too narrow, by our tests.", "With spin–orbit coupling a gap in r²SCAN+rVV10 is usually too narrow, so it needn't be nearer the real one than the gap without."], "caution": "Some of these results are doubtful; see the notes after them.", "values": {"r²SCAN_gap_without_the_coupling_eV": 4.76, "r²SCAN_gap_with_the_coupling_eV": 4.45, "valence_top_at": "Γ", "conduction_bottom_at": "Γ", "valence_spin_splitting_meV": 0, "valence_spin_splitting_coefficient_α_eV_Å": 0, "conduction_spin_splitting_meV": 0, "conduction_spin_splitting_coefficient_α_eV_Å": 0}, "structure": {"cell": {"a": 14.025}, "sites": [["K", "24d", 0, 0.25, 0.25], ["Ba", "4a", 0, 0, 0], ["I", "8c", 0.25, 0.25, 0.25], ["I", "24e", 0.2449, 0, 0]], "relaxed_in": "r²SCAN+rVV10", "starting_structure": "a calculated one from the Alexandria database"}, "ground_state": {"method": "r²SCAN+rVV10", "program": "dft", "energy_above_hull_meV_per_atom": 25, "magnetic_order": "none"}, "notes_on_the_results": {"notes": ["Without the coupling, the valence edge at Γ is a threefold level. With it, the second pair of levels there lies under 1 meV lower than the first, and the third 355 meV lower. The closest fit to one threefold level has a split-off energy of 355 meV. That doesn't count as a value, since without the coupling another level lies 312 meV lower, and the coupling here may be strong enough to mingle the two.", "Without the coupling, the conduction edge isn't a threefold level that lies clear of the other bands, so it gets no split-off energy."]}, "run_times": {"this_property": ["r²SCAN single point, 2 runs (15 atoms): 12 s (16 k-points) and 26 s (4×4×4 k-mesh) on 4 vCPUs (Intel Xeon).", "r²SCAN single point with band energies (15 atoms, 16 k-points, bands at 22 k-points): 6 s on 16 vCPUs (AMD EPYC).", "r²SCAN single point with band energies (15 atoms, 16 k-points, bands at 2 k-points): 13 s on 4 vCPUs (Intel Xeon).", "r²SCAN+SOC single point with band energies (15 atoms, 16 k-points, with a search for the band edges over many further k-points): 18 s on 16 vCPUs (Intel Xeon).", "Together these used 9.8 vCPU-minutes."]}}